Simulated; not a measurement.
{"series": "Ions by the loss of NMe2 from SiFₙ(NMe2), in the gas", "what_changes": "the number of F ligands, n", "about": "These values are gathered from the members' own records, and the series may have further members that aren't given here. A pair of members is compared in the methods that have both. The methods disagree on it if two put it in opposite orders, each by more than any stated margin, and it's otherwise too close to tell if one is within that margin. Signs are counted likewise. A percentage is null where the mean size is within the margin. Agreement between methods doesn't show that they're right.", "quantities": [{"quantity": "the threshold at 0 K of dissociative attachment, with the electron on what is lost, in eV", "methods_and_checks": ["A threshold is the least energy that an electron has to bring for the parts at rest, with no barrier or resonance calculated, and a negative one means that the step gives out energy. Single points in PySCF, in a triple-zeta basis with diffuse functions (quadruple zeta for CCSD(T)), on ωB97X-D3(BJ) structures, with a shared spin–orbit shift and, unless the value is vertical, zero-point energy. A member may never have been made. Each ion has the lowest form that any start reached. Other isomers weren't searched for, and may lie lower. Thresholds of attachment aren't checked against measurements."], "members": [{"member": "e⁻ + Si(NMe2) → Si + NMe2⁻", "ωB97M-V": 3.47, "PBE0-D3(BJ)": 3.46, "r²SCAN-D4": 3.4, "B2GP-PLYP-D3(BJ)": 3.47, "CCSD(T)": 3.43}, {"member": "e⁻ + SiF(NMe2) → SiF + NMe2⁻", "ωB97M-V": 3.74, "PBE0-D3(BJ)": 3.63, "r²SCAN-D4": 3.57, "B2GP-PLYP-D3(BJ)": 3.71, "CCSD(T)": 3.71}, {"member": "e⁻ + SiF2(NMe2) → SiF2 + NMe2⁻", "ωB97M-V": 1.39, "PBE0-D3(BJ)": 1.72, "r²SCAN-D4": 1.77, "B2GP-PLYP-D3(BJ)": 1.65, "CCSD(T)": 1.55}, {"member": "e⁻ + SiF3(NMe2) → SiF3 + NMe2⁻", "ωB97M-V": 4.11, "PBE0-D3(BJ)": 3.91, "r²SCAN-D4": 3.77, "B2GP-PLYP-D3(BJ)": 4.04, "CCSD(T)": 4.09}], "agreement": {"margin": 0.05, "all methods": {"on_each_member's_sign": {"agree": 4, "disagree": 0}, "on_each_pair's_order": {"agree": 6, "disagree": 0}}, "PBE0-D3(BJ) against ωB97M-V": {"on_each_member's_sign": {"agree": 4, "disagree": 0}, "on_each_pair's_order": {"agree": 6, "disagree": 0}, "mean_difference": 0.0025, "mean_absolute_difference_as_percent_of_the_mean_size": 5.1, "mean_absolute_difference_in_changes_between_members_as_percent_of_their_mean_size": 20.0}, "r²SCAN-D4 against ωB97M-V": {"on_each_member's_sign": {"agree": 4, "disagree": 0}, "on_each_pair's_order": {"agree": 6, "disagree": 0}, "mean_difference": -0.05, "mean_absolute_difference_as_percent_of_the_mean_size": 7.6, "mean_absolute_difference_in_changes_between_members_as_percent_of_their_mean_size": 26.8}, "B2GP-PLYP-D3(BJ) against ωB97M-V": {"on_each_member's_sign": {"agree": 4, "disagree": 0}, "on_each_pair's_order": {"agree": 6, "disagree": 0}, "mean_difference": 0.04, "mean_absolute_difference_as_percent_of_the_mean_size": 2.8, "mean_absolute_difference_in_changes_between_members_as_percent_of_their_mean_size": 12.1}, "CCSD(T) against ωB97M-V": {"on_each_member's_sign": {"agree": 4, "disagree": 0}, "on_each_pair's_order": {"agree": 6, "disagree": 0}, "mean_difference": 0.0175, "mean_absolute_difference_as_percent_of_the_mean_size": 2.0, "mean_absolute_difference_in_changes_between_members_as_percent_of_their_mean_size": 7.2}}}, {"quantity": "the threshold at 0 K of dissociative ionisation, in eV", "methods_and_checks": ["A threshold is the least energy that an electron has to bring for the parts at rest, with no barrier or resonance calculated, and a negative one means that the step gives out energy. Single points in PySCF, in a triple-zeta basis with diffuse functions (quadruple zeta for CCSD(T)), on ωB97X-D3(BJ) structures, with a shared spin–orbit shift and, unless the value is vertical, zero-point energy. A member may never have been made. Each ion has the lowest form that any start reached. Other isomers weren't searched for, and may lie lower. The check that follows covers only the members that are marked as within it. On 16 measured thresholds of dissociative ionisation (of halomethanes, three hydrides and three carbonyls), ωB97M-V is off by a mean of 0.25 eV (2.1%), which passes the limit of 3% that was set beforehand, as do its trends."], "members": [{"member": "e⁻ + Si(NMe2) → Si⁺ + NMe2 + 2 e⁻", "ωB97M-V": 11.83, "PBE0-D3(BJ)": 12.06, "r²SCAN-D4": 12.09, "B2GP-PLYP-D3(BJ)": 11.94, "CCSD(T)": 12.06}, {"member": "e⁻ + SiF(NMe2) → SiF⁺ + NMe2 + 2 e⁻", "ωB97M-V": 11.37, "PBE0-D3(BJ)": 11.55, "r²SCAN-D4": 11.54, "B2GP-PLYP-D3(BJ)": 11.51, "CCSD(T)": 11.58}, {"member": "e⁻ + SiF2(NMe2) → SiF2⁺ + NMe2 + 2 e⁻", "ωB97M-V": 12.65, "PBE0-D3(BJ)": 12.73, "r²SCAN-D4": 12.61, "B2GP-PLYP-D3(BJ)": 12.75, "CCSD(T)": 12.82}, {"member": "e⁻ + SiF3(NMe2) → SiF3⁺ + NMe2 + 2 e⁻", "ωB97M-V": 13.58, "PBE0-D3(BJ)": 13.55, "r²SCAN-D4": 13.42, "B2GP-PLYP-D3(BJ)": 13.61, "CCSD(T)": 13.67}], "agreement": {"margin": 0.05, "all methods": {"on_each_member's_sign": {"agree": 4, "disagree": 0}, "on_each_pair's_order": {"agree": 6, "disagree": 0}}, "PBE0-D3(BJ) against ωB97M-V": {"on_each_member's_sign": {"agree": 4, "disagree": 0}, "on_each_pair's_order": {"agree": 6, "disagree": 0}, "mean_difference": 0.115, "mean_absolute_difference_as_percent_of_the_mean_size": 1.1, "mean_absolute_difference_in_changes_between_members_as_percent_of_their_mean_size": 11.8}, "r²SCAN-D4 against ωB97M-V": {"on_each_member's_sign": {"agree": 4, "disagree": 0}, "on_each_pair's_order": {"agree": 6, "disagree": 0}, "mean_difference": 0.0575, "mean_absolute_difference_as_percent_of_the_mean_size": 1.3, "mean_absolute_difference_in_changes_between_members_as_percent_of_their_mean_size": 19.7}, "B2GP-PLYP-D3(BJ) against ωB97M-V": {"on_each_member's_sign": {"agree": 4, "disagree": 0}, "on_each_pair's_order": {"agree": 6, "disagree": 0}, "mean_difference": 0.095, "mean_absolute_difference_as_percent_of_the_mean_size": 0.8, "mean_absolute_difference_in_changes_between_members_as_percent_of_their_mean_size": 4.6}, "CCSD(T) against ωB97M-V": {"on_each_member's_sign": {"agree": 4, "disagree": 0}, "on_each_pair's_order": {"agree": 6, "disagree": 0}, "mean_difference": 0.175, "mean_absolute_difference_as_percent_of_the_mean_size": 1.4, "mean_absolute_difference_in_changes_between_members_as_percent_of_their_mean_size": 6.2}}}, {"quantity": "the threshold at 0 K of dissociative attachment, with the electron on what remains, in eV", "methods_and_checks": ["A threshold is the least energy that an electron has to bring for the parts at rest, with no barrier or resonance calculated, and a negative one means that the step gives out energy. Single points in PySCF, in a triple-zeta basis with diffuse functions (quadruple zeta for CCSD(T)), on ωB97X-D3(BJ) structures, with a shared spin–orbit shift and, unless the value is vertical, zero-point energy. A member may never have been made. Each ion has the lowest form that any start reached. Other isomers weren't searched for, and may lie lower. Thresholds of attachment aren't checked against measurements."], "members": [{"member": "e⁻ + Si(NMe2) → Si⁻ + NMe2", "ωB97M-V": 2.66, "PBE0-D3(BJ)": 2.42, "r²SCAN-D4": 2.27, "B2GP-PLYP-D3(BJ)": 2.68, "CCSD(T)": 2.54}, {"member": "e⁻ + SiF(NMe2) → SiF⁻ + NMe2", "ωB97M-V": 3.47, "PBE0-D3(BJ)": 3.08, "r²SCAN-D4": 2.94, "B2GP-PLYP-D3(BJ)": 3.41, "CCSD(T)": 3.39}, {"member": "e⁻ + SiF2(NMe2) → SiF2⁻ + NMe2", "ωB97M-V": 1.66, "PBE0-D3(BJ)": 1.67, "r²SCAN-D4": 1.67, "B2GP-PLYP-D3(BJ)": 1.84, "CCSD(T)": 1.81}, {"member": "e⁻ + SiF3(NMe2) → SiF3⁻ + NMe2", "ωB97M-V": 2.03, "PBE0-D3(BJ)": 2.02, "r²SCAN-D4": 2.01, "B2GP-PLYP-D3(BJ)": 2.19, "CCSD(T)": 2.21}], "agreement": {"margin": 0.05, "all methods": {"on_each_member's_sign": {"agree": 4, "disagree": 0}, "on_each_pair's_order": {"agree": 6, "disagree": 0}}, "PBE0-D3(BJ) against ωB97M-V": {"on_each_member's_sign": {"agree": 4, "disagree": 0}, "on_each_pair's_order": {"agree": 6, "disagree": 0}, "mean_difference": -0.158, "mean_absolute_difference_as_percent_of_the_mean_size": 6.6, "mean_absolute_difference_in_changes_between_members_as_percent_of_their_mean_size": 23.6}, "r²SCAN-D4 against ωB97M-V": {"on_each_member's_sign": {"agree": 4, "disagree": 0}, "on_each_pair's_order": {"agree": 6, "disagree": 0}, "mean_difference": -0.233, "mean_absolute_difference_as_percent_of_the_mean_size": 9.7, "mean_absolute_difference_in_changes_between_members_as_percent_of_their_mean_size": 32.8}, "B2GP-PLYP-D3(BJ) against ωB97M-V": {"on_each_member's_sign": {"agree": 4, "disagree": 0}, "on_each_pair's_order": {"agree": 6, "disagree": 0}, "mean_difference": 0.075, "mean_absolute_difference_as_percent_of_the_mean_size": 4.3, "mean_absolute_difference_in_changes_between_members_as_percent_of_their_mean_size": 14.2}, "CCSD(T) against ωB97M-V": {"on_each_member's_sign": {"agree": 4, "disagree": 0}, "on_each_pair's_order": {"agree": 6, "disagree": 0}, "mean_difference": 0.0325, "mean_absolute_difference_as_percent_of_the_mean_size": 5.4, "mean_absolute_difference_in_changes_between_members_as_percent_of_their_mean_size": 18.6}}}]}